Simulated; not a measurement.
{"formula": "SrCo2(PO4)2", "space_group": "P-1", "property": "surface energy and band edges", "of": {"face": "(1 -1 1)", "termination": "O, with Co at 0.26 Å beneath it as cut"}, "method": {"name": "r²SCAN+U (U = 2.3 eV on Co) on a slab", "program": "dft", "known_error": "Magnets with a gap are untested, and on ten faces of other crystals ionisation energies were on average 0.8 eV too low in r²SCAN and 0.4 eV off in HSE06, and up to 1.7 and 1.1 too low. No slab in those tests had a U."}, "notes": ["The slab was started in the crystal's magnetic order, and no other was tried at the face.", "The band edges are the crystal's own, and leave out the face's states in the gap.", "The moments are sizes, for each element's outermost atoms, however deep those lie. Each is within a sphere whose radius is about 0.4 of its atom's shortest bond, so a change in that bond at the face changes the value by that alone.", "The cut isn't flat, but goes round some atoms.", "The slab is bare and stoichiometric. A learned potential (PET-OMat) chose its cut and starting positions, from which r²SCAN+U relaxed it, with its middle held. A reconstruction may have been missed.", "The remaining notes are on the crystal's structure and ground state.", "In our tests on oxides, the gap in r²SCAN with a U missed measured ones by 0.5 eV on average, and was about as often too wide as too narrow.", "r²SCAN+U can choose the wrong magnetic order, or give one to a crystal that really has none."], "caution": "Some of these results are doubtful; see the notes after them.", "values": {"surface_energy_J_per_m2": 0.66, "ionisation_energy_eV": 6.37, "electron_affinity_eV": 2.69, "gap_at_face_eV": 2.99, "empty_surface_states_below_conduction_bottom_eV": 0.7, "tensile_surface_stress_averaged_over_directions_N_per_m": 0.0, "outer_atoms_move_out_from_slab_middle_A": {"O": 0.01}, "moment_within_spheres_of_topmost_atoms_μB": {"Co": 2.43}, "their_moment_within_spheres_in_the_crystal_μB": {"Co": 2.51}}, "structure": {"cell": {"a": 5.02, "b": 8.661, "c": 9.294, "alpha": 114.27, "beta": 102.92, "gamma": 92.97}, "sites": [["Sr", "2i", 0.225, 0.2336, 0.0531], ["Co", "2i", 0.1592, 0.4174, 0.706], ["Co", "2i", 0.3845, 0.1082, 0.4145], ["P", "2i", 0.106, 0.7805, 0.6894], ["P", "2i", 0.3066, 0.7081, 0.187], ["O", "2i", 0.0088, 0.3347, 0.8414], ["O", "2i", 0.0092, 0.6196, 0.7066], ["O", "2i", 0.0267, 0.9355, 0.8186], ["O", "2i", 0.0695, 0.2313, 0.4783], ["O", "2i", 0.3553, 0.7538, 0.0535], ["O", "2i", 0.4165, 0.7958, 0.6992], ["O", "2i", 0.423, 0.8662, 0.3588], ["O", "2i", 0.4406, 0.5568, 0.2007]], "relaxed_in": "r²SCAN+U (U = 2.3 eV on Co)", "starting_structure": "a calculated one from the Materials Project", "slab": {"atoms": 130, "thickness_A": 19.5, "surface_cell": {"a": 9.76, "b": 9.78, "gamma": 107.8}}}, "ground_state": {"method": "r²SCAN+U", "program": "dft", "energy_above_hull_meV_per_atom": 0, "magnetic_order": "ferrimagnetic"}, "notes_on_the_results": {"notes": ["A calculation of the band edges in HSE06 failed.", "The cut breaks 6.6 Sr–O (2.53 to 2.88 Å) and 4.4 Co–O (1.96 to 2.02 Å) bonds per nm², besides 2.2 Co–O (2.52 Å) contacts, for the two new faces together.", "In the slab's middle, the orbitals that have a U started from the crystal's own filling. Near its faces they went on from a thinner slab's, which had started from that too. The free atoms were slightly shaken. Some or all of the outer Co ions ended in another filling than the crystal's. The outer ions' other fillings weren't searched, and one may lie lower.", "The remaining notes are on the crystal's structure and ground state.", "Its opposed Co moments are equal, as in an antiferromagnet, and it counts as ferrimagnetic only because no symmetry relates their sites."]}, "run_times": {"this_property": ["The learned potential PET-OMat, first guess at the structure, which DFT may not use (26 atoms): 11 s on 4 vCPUs (Intel Xeon).", "The learned potential PET-OMat, screening and relaxations of candidate slabs, 4 runs: from 72 s (at most 96 atoms, 1 face) to 7.4 min (at most 96 atoms, 13 faces) on 16 vCPUs (Intel Xeon), summing to 16 min.", "r²SCAN+U relaxation in a fixed cell, 9 runs (spin-polarised): from 48 s (26 atoms, 36 k-points, 6 steps) to 7.2 min (130 atoms, 4 k-points, cell with vacuum, 6 steps) on 16 vCPUs (AMD EPYC), summing to 30 min.", "r²SCAN+U single point, 12 runs (spin-polarised): from 13 s (26 atoms, 36 k-points) to 4.4 min (130 atoms, 9 k-points, cell with vacuum) on 16 vCPUs (AMD EPYC), summing to 15 min.", "r²SCAN+U single point with band energies, 5 runs (spin-polarised): from 11 s (26 atoms, 16 k-points, bands at 1 k-point) to 11 min (130 atoms, 9 k-points, bands at 14 k-points, cell with vacuum) on 16 vCPUs (AMD EPYC), summing to 20 min.", "HSE06 single point with band energies (26 atoms, 16 k-points, bands at 3 k-points, spin-polarised): 69 s on 16 vCPUs (AMD EPYC).", "HSE06 single point, 2 runs (52 atoms, 6 k-points, spin-polarised, cell with vacuum): 75 to 97 min each on 16 vCPUs (AMD EPYC).", "HSE06 single point, unfinished (78 atoms, 4 k-points, spin-polarised, cell with vacuum): 5.0 h on 32 vCPUs (AMD EPYC).", "Together these used 228 vCPU-hours.", "These runs were for 3 cuts of its faces together."]}}